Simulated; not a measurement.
{"formula": "La3Si", "space_group": "Cmcm", "property": "Bader charges", "method": {"name": "r²SCAN, with Bader's analysis of the density", "program": "our DFT code", "known_error": "In our tests on over 100 crystals, our DFT code's and VASP's mean charges of an element differed by 0.01 e in the median, and by about 0.3 e at most, in perchlorates, where our DFT code's match a calculation with all the electrons."}, "notes": ["Sites are numbered by element in the order of the structure's list, and are given only where an element's atoms differ by 0.05 e or more.", "A Bader charge is not an oxidation state: in a salt it's usually smaller, and in an alloy it also counts how the atoms share the space.", "Our own script averages the atoms' charges, and gives any maximum of the density on a bond between two like atoms of a non-metal or metalloid to those atoms.", "Electrons between the atoms, as in an electride, count as an atom's unless the density has a maximum there.", "The remaining notes are on the crystal's structure and ground state.", "r²SCAN can give a metal moments that are too large, or that the real one lacks, and can choose the wrong order."], "structure": {"cell": {"a": 4.273, "b": 12.669, "c": 9.7}, "sites": [["La", "4c", 0, 0.0731, 0.25], ["La", "8f", 0, 0.3541, 0.0515], ["Si", "4c", 0, 0.7543, 0.25]], "relaxed_in": "r²SCAN", "starting_structure": "a calculated one from the Alexandria database"}, "values": {"mean_charges_e": {"La": 0.64, "Si": -1.93}, "charges_of_unlike_sites_e": {"La1": 0.57, "La2": 0.68}, "mean_basin_volumes_Å3": {"La": 32.8, "Si": 32.9}}, "ground_state": {"method": "r²SCAN", "program": "our DFT code", "energy_above_hull_meV_per_atom": 0, "magnetic_order": "antiferromagnetic"}, "run_times": {"this_property": ["Our DFT code, r²SCAN single point with Bader charges, 2 runs (16 atoms, 200 k-points, spin-polarised): 63 to 85 s each on 16 vCPUs (AMD EPYC)."]}}